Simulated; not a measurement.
{"formula": "LaTi4(PO4)6", "space_group": "P1", "property": "surface energy and band edges", "of": {"face": "(0 0 1)", "terminations": ["Ti, with 3 O at 1.00 Å beneath it as cut", "Ti, with 2 O at 0.98 Å beneath it as cut"]}, "method": {"name": "r²SCAN+U (U = 1.4 eV on Ti) on a slab", "program": "dft"}, "notes": ["The cut isn't flat, but goes round some atoms.", "The cut breaks 10.0 Ti–O (2.04 to 2.11 Å) bonds per nm², for the two new faces together.", "The slab's two sides differ, so its energy and stress are their means, and any pair of numbers is in the order of the terminations.", "In the slab, the orbitals that have a U started from the crystal's own filling. The free atoms were slightly shaken. The outer ions' other fillings weren't searched, and one may lie lower.", "The slab is bare and stoichiometric. A learned potential (PET-OMat) chose its cut and starting positions, from which r²SCAN+U relaxed it, with its middle held.", "The remaining notes are on the crystal's structure and ground state.", "r²SCAN+U can choose the wrong magnetic order, or give one to a crystal that really has none.", "A U can give moments to a compound with one d electron that really has none, as it does the metal SrVO₃, and VO₂, whose ions really pair."], "caution": "Some of these results are doubtful; see the notes after them.", "values": {"mean_surface_energy_J_per_m2": null, "ionisation_energy_eV": null, "electron_affinity_eV": null}, "structure": {"cell": {"a": 8.301, "b": 8.319, "c": 8.945, "alpha": 90.08, "beta": 117.55, "gamma": 119.94}, "sites": [["La", "1a", -0.0159, -0.0091, -0.0067], ["Ti", "1a", 0.2605, 0.644, 0.9396], ["Ti", "1a", 0.2663, 0.144, 0.45], ["Ti", "1a", 0.6655, 0.841, 0.5528], ["Ti", "1a", 0.676, 0.352, 0.0649], ["P", "1a", 0.179, 0.4551, 0.2472], ["P", "1a", 0.1866, 0.2508, 0.7589], ["P", "1a", 0.459, 0.0287, 0.2426], ["P", "1a", 0.47, 0.9631, 0.756], ["P", "1a", 0.7516, 0.751, 0.2446], ["P", "1a", 0.7569, 0.5285, 0.7578], ["O", "1a", 0.1183, 0.2479, 0.2584], ["O", "1a", 0.1777, 0.2033, 0.5876], ["O", "1a", 0.2287, 0.4816, 0.0998], ["O", "1a", 0.2498, 0.4591, 0.801], ["O", "1a", 0.2691, 0.8431, 0.0825], ["O", "1a", 0.3047, 0.8154, 0.7982], ["O", "1a", 0.344, 0.2192, 0.9133], ["O", "1a", 0.3401, 0.9871, 0.5766], ["O", "1a", 0.3389, 0.1127, 0.2676], ["O", "1a", 0.3713, 0.6013, 0.4258], ["O", "1a", 0.5519, 0.3706, 0.5835], ["O", "1a", 0.5823, 0.778, 0.0962], ["O", "1a", 0.5805, 0.9952, 0.4104], ["O", "1a", 0.6031, 0.8906, 0.7449], ["O", "1a", 0.6206, 0.1775, 0.1976], ["O", "1a", 0.6375, 0.1599, 0.8998], ["O", "1a", 0.6905, 0.5438, 0.1949], ["O", "1a", 0.7117, 0.5196, 0.9066], ["O", "1a", 0.7801, 0.7968, 0.4215], ["O", "1a", 0.8188, 0.7309, 0.7359], ["O", "1a", 0.9461, 0.5089, 0.8034], ["O", "1a", 0.9612, 0.1075, 0.7337], ["O", "1a", 0.9733, 0.8948, 0.2584], ["O", "1a", 0.9817, 0.4653, 0.1969]], "relaxed_in": "r²SCAN+U (U = 1.4 eV on Ti)", "starting_structure": "a guess, made by putting other elements into another crystal's structure, and relaxing or resizing it with learned potentials", "slab": {"atoms": 70, "thickness_A": 15.1, "surface_cell": {"a": 8.3, "b": 8.32, "gamma": 119.9}}}, "ground_state": {"method": "r²SCAN+U", "program": "dft", "energy_above_hull_meV_per_atom": 7, "magnetic_order": "ferromagnetic", "kind_of_order_is_decided_in_this_method": false}, "notes_on_the_results": {"notes": ["Those differ slightly, which adds to the error of any difference between the runs, and can by itself fail a check.", "The slab, or the cell that it's set against, may not have kept the crystal's state of spins and orbitals. So its figures are unreliable, and none is given as a value.", "The remaining notes are on the crystal's structure and ground state.", "The magnetic order is undecided, since the lowest states are too close to rank with confidence. The spins lie 8.3 Å or more apart and hardly couple, so they would be paramagnetic at all but the lowest temperatures."], "on_the_method": {"known_error": "None applies, since it gives no value."}}, "run_times": {"this_property": ["The learned potential PET-OMat, first guess at the structure, which DFT may not use (35 atoms): 18 s on 4 vCPUs (AMD EPYC).", "The learned potential PET-OMat, screening and relaxations of candidate slabs, 5 runs: from 3.6 min (at most 96 atoms, 1 face) to 26 min (at most 200 atoms, 9 faces) on 16 vCPUs (AMD EPYC), summing to 50 min.", "r²SCAN+U single point, 14 runs: from 53 s (35 atoms, 80 k-points, spin-polarised) to 50 min (105 atoms, 49 k-points, spin-polarised, cell with vacuum) on 16 vCPUs, summing to 2.8 h.", "r²SCAN+U relaxation in a fixed cell, 2 runs (70 atoms, 9 k-points, spin-polarised, cell with vacuum, 8 steps): 21 to 34 min each on 16 vCPUs.", "r²SCAN+U relaxation in a fixed cell, 8 runs (spin-polarised): from 3.3 min (70 atoms, 9 k-points, cell with vacuum, 9 steps) to 7.0 min (70 atoms, 9 k-points, cell with vacuum, 8 steps) on 16 vCPUs, summing to 44 min.", "r²SCAN+U single point, with its SCF unconverged, 6 runs (105 atoms, spin-polarised, cell with vacuum): from 26 min (16 k-points) to 1.7 h (49 k-points) on 32 vCPUs, summing to 6.3 h.", "r²SCAN+U single point, out of memory, 3 runs (105 atoms, 49 k-points, spin-polarised, cell with vacuum): 14 to 29 s each on 32 vCPUs (Intel Xeon), summing to 65 s.", "r²SCAN+U single point, 4 runs (105 atoms, spin-polarised, cell with vacuum): from 72 min (16 k-points) to 2.5 h (49 k-points) on 32 vCPUs (Intel Xeon), summing to 7.4 h.", "r²SCAN+U single point with band energies, 2 runs (35 atoms, bands at 1 k-point, spin-polarised): 34 s (3×3×3 k-mesh) and 57 s (60 k-points) on 16 vCPUs (AMD EPYC).", "HSE06 single point with band energies (35 atoms, 3×3×3 k-mesh, bands at 6 k-points, spin-polarised): 2.1 min on 32 vCPUs (AMD EPYC).", "Together these used 525 vCPU-hours.", "These runs were for 5 cuts of its faces together."]}}